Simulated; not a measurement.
{"formula": "Nb6MnAl2", "space_group": "P-62m", "property": "electric field gradients and quadrupole couplings", "method": {"name": "r²SCAN", "program": "dft", "known_error": "In our tests on 74 crystals, none a known magnet or with a U, 83 quadrupole couplings lay typically 10% from the measured ones, but small ones can be far off, and in four salts with nearly degenerate d orbitals Fe's Mössbauer splittings were mostly 1.6 to 3 times too large."}, "notes": ["The gradients are for atoms at rest. Vzz is the tensor's principal value of largest size. A coupling is the size of eQVzz/h, for the isotope's tabulated quadrupole moment Q (Stone, IAEA, INDC(NDS)-0833, 2021). A site's number counts its element's sites in the structure's order.", "The gradients are those of the magnetic state, whose order, uneven filling of the orbitals or slight distortion can give a site a gradient or an asymmetry that the structure's symmetry forbids. Where it makes a site's atoms differ, the largest is given. An NQR line leaves out the hyperfine field of that order, which would split it.", "The remaining notes are on the crystal's structure and ground state.", "r²SCAN can give a metal moments that are too large, or that the real one lacks, and can choose the wrong order."], "caution": "Some of these results are doubtful; see the notes after them.", "values": {"sites": {"Nb1": {"Vzz_1e21_V_per_m2": -9.2, "asymmetry": 0.83, "isotope": "93Nb", "quadrupole_coupling_size_MHz": 71.2, "highest_NQR_line_MHz": 11.2}, "Nb2": {"Vzz_1e21_V_per_m2": -1.48, "asymmetry": 0.4, "isotope": "93Nb", "quadrupole_coupling_size_MHz": 11.5, "highest_NQR_line_MHz": 1.89}, "Mn": {"Vzz_1e21_V_per_m2": 5.77, "asymmetry": 0.0, "isotope": "55Mn", "quadrupole_coupling_size_MHz": 46.0, "highest_NQR_line_MHz": 13.8}, "Al": {"Vzz_1e21_V_per_m2": 2.37, "asymmetry": 0.0, "Vzz_axis": "along c", "isotope": "27Al", "quadrupole_coupling_size_MHz": 8.4, "highest_NQR_line_MHz": 2.52}}}, "structure": {"cell": {"a": 7.33, "c": 3.289}, "sites": [["Nb", "3f", 0.409, 0, 0], ["Nb", "3g", 0.7449, 0, 0.5], ["Mn", "1a", 0, 0, 0], ["Al", "2d", "1/3", "2/3", 0.5]], "relaxed_in": "r²SCAN", "starting_structure": "a calculated one from the Alexandria database"}, "ground_state": {"method": "r²SCAN", "program": "dft", "energy_above_hull_meV_per_atom": 120, "magnetic_order": "ferromagnetic"}, "notes_on_the_results": {"notes": ["By Löwdin's projections, Al's p orbital along the axis of Vzz holds 0.73 electrons, and the two across it 0.86 each on average. These counts move charge from anions to cations, so they compare only between sites with like neighbours, and to about 0.03 electron. In our tests an imbalance of under 0.2 electron followed the gradient poorly.", "At Nb1, Nb2 and Mn, a coarser mesh of k-points may change the gradient by up to a quarter, or by 0.04 × 10²¹ V/m² where it is small.", "Where the asymmetry is near 1, Vzz's sign and axis say little."]}, "run_times": {"this_property": ["r²SCAN single point with electric field gradients, 4 runs (9 atoms, spin-polarised): from 31 s (1,539 k-points) to 2.8 min (3,025 k-points) on 16 vCPUs, summing to 8.2 min.", "r²SCAN single point, 2 runs (9 atoms, 735 k-points, spin-polarised): 1.9 to 2.9 min each on 4 vCPUs (Intel Xeon).", "Together these used 2.5 vCPU-hours."]}}